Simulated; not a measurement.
{"film": "amorphous In–Ga–Mg oxide (In:Ga:Mg = 1:1:1)", "defect": "an oxygen vacancy", "series": "Oxygen vacancies in amorphous In–Ga–Mg oxide (In:Ga:Mg = 1:1:1), from site to site", "method": "Plane-wave PAW DFT in our DFT code, at the one k-point (¼, ¼, ¼) and at the film's own fixed lattice. r²SCAN found the structures, with the middle of a smooth cutoff at 330 eV in the searches and then at 540 eV. HSE06, DD-PBE0 and HISS are single points at those structures, at 510 eV. DD-PBE0 has 1/ε∞ = 0.3 of exact exchange, by the film's calculated ε∞, and HISS is a double range-separated hybrid. An even number of electrons was relaxed without spin, and then tested for a lower magnetic state in r²SCAN, but in the hybrids only at saddles with a narrow gap. \"HSE06, relaxed\" is no single point, but has each structure converged again in HSE06. At each charge DFT relaxed starting structures about the site, and for a full shell that stayed there a learned potential proposed more. The lowest form at the site was taken, which needn't be the lowest in the cell. Where hops were searched, it then settled, step by step, into any lower minimum that it reaches with its electrons kept, either over less than 0.2 eV or, if that minimum is no hop away, by a way no higher than its lowest hop. Values are for the settled form unless they say otherwise. A vacancy lies at that O site of the perfect film which is left over when all O are matched to those by the least movement, so it can move while trapped electrons stay on some of the same metals. An ionised one often settles at another site, and its main level then includes that move. Annealing, which wasn't done, would let an ionised one find lower sites and the glass close up further about it, and so raise its levels. Where no other start held two electrons, some moved metals or an O by 1 to 3 Å to make room for them, and how fast such a form arises is unknown. A formation energy has the Fermi level at the conduction edge, counts O from ½O₂ and H from ½H₂ at rest, and has Kumagai and Oba's correction for a charge's images. A level (q/q′) is the Fermi level at which those charges tie. Levels are counted from the same method's conduction edge in the perfect cell, with its atoms at rest, so a negative one is in the gap and a positive one in the band. That edge is at Γ, from a 2×2×2 mesh. Electrons that spread over more than a quarter of the atoms are the band's, and give no value. Atoms' shares and charges, lengths and harmonic wavenumbers are r²SCAN's. A free energy adds the ideal gas and three modes for each atom that comes or goes, and no other change in the film's vibrations or edges. To see whether the glass itself had relaxed, each full shell's form was undone, with any missing O put back in the best of up to 25 holes. A form one hop away wasn't, and may include such a gain. It's the end of one of the lowest few hops, and others may end lower. A metal counts as bonded to O and to H within 2.65 and 2.45 Å for In, 2.35 and 2.2 Å for Ga and 2.65 and 2.45 Å for Mg. A bond to O is broken or made if it passes that by 0.15 Å on both sides. Coordinates are in Å from the O, the vacant site, the H or the middle of two H.", "film's_making": "The film is modelled by 6 cubic and periodic cells of 154 atoms, with no surface and no hydrogen of their own. They're fully oxidised (In at +3, Ga at +3, Mg at +2), so no cation dopes them, and they have no carriers. A learned potential cooled each from a melt, at 30 K/ps from 1,900 to 700 K, at no pressure. Its cations began mixed at random, and cells so small can't show whether they would separate. r²SCAN relaxed the cells to zero pressure, though a cube keeps a shear stress, mostly of 1 to 2 GPa, and aged them: it put a vacancy (neutral, and +2) or a proton at each O, or a hydride beside each metal atom, relaxed, undid that and relaxed again, and kept forms that were over 0.04 eV lower with no O–O or metal–metal bond. A wider search can still find lower ones. A sputtered or ALD film isn't made so, and its structure may differ.", "known_errors": "A random sample of defects was repeated, across some tens of amorphous oxides of In or Sn with various other cations. At the same structures, 34 r²SCAN levels differed in VASP by 0.03 eV, and 70 formation energies by 0.05 (root mean squares; 2 and 4% of the gap). From each method's conduction edge, 136 levels lay on average 0.53 eV higher in r²SCAN than in the RPA with G₀W₀'s edge, and 0.38 higher in HSE06 (20 and 14% of G₀W₀'s gap). DD-PBE0's and HISS's differed from the RPA's by 2 and 4% of it (root mean squares), though their gaps are 19 and 23% wider. None of those was a one-electron level, or that of a hydroxyl's own search. The following tests are of the same methods in amorphous In–Ga–Zn oxides, and not in this film. At 34 sites r²SCAN's search was repeated with twice the effort and another seed. Of their 60 forms, 49 kept their energy within 0.05 eV. Seven came out lower, by up to 0.4 eV (about 30% of r²SCAN's gap), and four higher, by up to 0.75. Forms in five compositions were relaxed again in cells eight times as large, in r²SCAN at the lower cutoff and with no new search. Some bare vacancies then gave their electrons to the band, and fell by 0.4 to 1.5 eV (30% of r²SCAN's gap or more), so the small cell can hold forms that a film wouldn't. They were all three neutral ones whose filled level lay within 0.3 eV of the conduction edge, three of 13 from there to 0.7, and seven of nine at +1 within 0.6, but none of 13 deeper forms. With electrons kept at the defect, 39 levels moved by 0.05 eV (root mean square; 4% of that gap), and 81 formation energies by 0.06, but 20 others, in which more than five atoms move over 0.5 Å, by 0.18 (15%). Where the ionised vacancy barely stays at its site, how far it settles depends on the search. ", "lab_check": "Nothing that this method gives for defects in this film has been checked against measurements. Against six measured amorphous oxides with Sn or Mg, HSE06's gaps were on average 31% too narrow, and HISS's and DD-PBE0's 12 and 15% off (root mean squares). What follows is of the same method in oxides of In, Ga and Zn alone. We found no measured thermodynamic level or formation energy of this defect in an amorphous film, so those and their trends with composition are unchecked. In crystalline ZnO, each method makes the vacancy deep, with no stable +1 charge, as is observed. Its filled level's depth there was 32% (1.0 eV) less than its absorption peak's energy in HSE06, which misses our bar of 0.8 eV, and 9 to 11% less in DD-PBE0 and HISS. With no bar set, 53 neutral vacancies' filled levels in amorphous InGaZnO₄ were compared with the mean optical depths of states in two sorts of transistor, which were put down to vacancies only by comparison with DFT. On average HSE06's were 17 and 31% too shallow, DD-PBE0's 36 and 13% too deep, and HISS's within 15%. HSE06's gap of amorphous InGaZnO₄ is 21% under measured ones, and DD-PBE0's and HISS's are 8 to 9% over.", "cell": {"atoms": "In22 Ga22 Mg22 O88", "side_Å": 12.51, "film's_density_g/cm³": 5.2}, "site": "cell 5, site 85 (InGaMg2), an O that was chosen at random, apart from its cell's others", "that_O_in_the_perfect_film": {"its_metals_(and_how_many_O_each_has)": "Ga at 1.90 Å (4 O), Mg at 2.02 Å (4 O), Mg at 2.09 Å (5 O), In at 2.62 Å (6 O)", "Bader_charge_e": -1.49, "electron's_potential_energy_over_the_mean_at_O_eV": 0.12, "atoms_within_3.5_Å_xyz": "O 0.00 0.00 0.00; Ga -0.38 1.08 1.52; Mg -0.36 -1.98 0.18; Mg 1.89 0.43 -0.79; In -0.81 -0.05 -2.50; O 0.00 -2.17 -1.85; O 0.20 2.75 0.98; O -1.44 1.88 -1.79; O 0.67 0.49 2.89; Ga -0.17 2.89 -0.82; O 2.62 -1.48 -0.92; O 1.39 -0.08 -2.89; O 1.58 2.49 -1.27; O 0.04 -2.64 2.00; O -2.17 1.18 2.26; O -3.37 -0.21 -0.24; O 3.15 1.03 0.76"}, "cell's_gap_eV": {"r²SCAN": 1.87, "HSE06": 2.89, "DD-PBE0": 4.07, "HISS": 3.83, "HSE06, relaxed": 2.95}, "calculated_static_permittivity_in_the_correction": 12.0, "charges": [{"charge": "+2", "starting_structures": "29, of which 3 went to another place or bonding", "film's_change": {"furthest_move": "Ga by 1.32 Å", "move_over_0.5_Å": "2 Ga, 4 Mg, 1 O and 1 In", "bonds_broken": "1 In–O and 3 Mg–O", "bonds_made": "2 In–O, 4 Ga–O and 4 Mg–O"}, "atoms_within_3.5_Å_xyz": "O 0.06 -2.07 -1.77; In -0.75 -0.07 -2.63; Mg 2.43 0.60 -1.15; O -1.30 1.78 -1.73; O 0.40 2.69 0.94; Ga -0.06 2.86 -0.82; O 0.52 0.45 2.94; Mg -0.30 -3.01 -0.08; O -3.09 -0.18 -0.28; Ga -0.33 1.99 2.44; O 1.44 -0.05 -2.87; O 2.81 -1.37 -1.02; O 1.71 2.51 -1.29; O -0.10 -2.73 1.85; O 3.20 0.98 0.69", "formation_energy_eV": {"r²SCAN": 3.85, "HSE06": 4.07, "DD-PBE0": 5.07, "HISS": 4.99, "HSE06, relaxed": 4.15}, "of_which_the_images'_correction_in_r²SCAN_eV": 0.43, "a_lower_form_one_hop_away": {"hop": "the vacancy moves", "barrier_in_r²SCAN_eV": 1.36, "formation_energy_eV": {"r²SCAN": 3.78, "HSE06": 3.95, "DD-PBE0": 5.01, "HISS": 4.94, "HSE06, relaxed": 4.01}}}, {"charge": "+1", "starting_structures": "2, of which 1 gave electrons to the conduction band", "trapped_electrons": {"of_the_highest_filled_level": "Ga with 3 O has 34% (and gains 0.49 e)"}, "film's_change": {"furthest_move": "Mg by 0.90 Å", "move_over_0.5_Å": "2 Mg, 1 In and 1 Ga", "bonds_broken": "1 In–O", "bonds_made": "1 In–O, 3 Ga–O and 1 Mg–O"}, "trapped_electrons'_Kohn–Sham_level_eV": {"r²SCAN": -0.48, "HSE06": -0.86, "DD-PBE0": -1.83, "HISS": -1.25, "HSE06, relaxed": -1.0}, "formation_energy_eV": {"r²SCAN": 5.22, "HSE06": 5.38, "DD-PBE0": 5.99, "HISS": 6.22, "HSE06, relaxed": 5.43}, "of_which_the_images'_correction_in_r²SCAN_eV": 0.1}, {"charge": "0", "starting_structures": "37, of which 10 gave electrons to the conduction band", "trapped_electrons": {"of_the_highest_filled_level": "Ga with 3 O has 35% (and gains 1.16 e), Mg with 3 O has 12% (and gains 0.05 e)", "closest_of_those_metals": "Ga–Mg at 2.98 Å, against 3.33 in the perfect film"}, "film's_change": {"furthest_move": "Mg by 0.61 Å", "move_over_0.5_Å": "1 Mg"}, "atoms_within_3.5_Å_xyz": "Ga -0.40 0.81 1.41; Mg -0.50 -1.96 0.30; Mg 2.35 0.63 -1.16; O 0.01 -2.06 -1.74; In -0.81 -0.06 -2.63; O 0.25 2.58 0.97; O -1.41 1.81 -1.79; Ga -0.16 2.83 -0.80; O 0.72 0.50 2.89; O 2.73 -1.34 -1.03; O 1.61 2.51 -1.32; O 1.40 -0.05 -2.96; O 0.04 -2.67 2.04; O -2.23 1.19 2.33; O -3.43 -0.22 -0.26; O 3.23 1.07 0.68", "trapped_electrons'_Kohn–Sham_level_eV": {"r²SCAN": -0.91, "HSE06": -1.44, "DD-PBE0": -2.44, "HISS": -1.87, "HSE06, relaxed": -1.51}, "formation_energy_eV": {"r²SCAN": 4.95, "HSE06": 4.8, "DD-PBE0": 4.89, "HISS": 5.24, "HSE06, relaxed": 4.79}}], "level_(+2/0)_from_the_conduction_edge_eV": {"r²SCAN": 0.55, "HSE06": 0.37, "DD-PBE0": -0.09, "HISS": 0.13, "HSE06, relaxed": 0.32}, "that_level_with_the_lower_forms_one_hop_away_eV": {"r²SCAN": 0.59, "HSE06": 0.42, "DD-PBE0": -0.06, "HISS": 0.15, "HSE06, relaxed": 0.39}, "stable_charge_at_the_conduction_edge,_before_any_hop": {"r²SCAN": "+2", "HSE06": "+2", "DD-PBE0": "0", "HISS": "+2", "HSE06, relaxed": "+2"}, "those_methods_agree_on_it": false, "levels_with_every_charge_at_the_chosen_site_eV": {"(+2/+1)": {"r²SCAN": 1.37, "HSE06": 1.32, "DD-PBE0": 0.92, "HISS": 1.23, "HSE06, relaxed": 1.28}, "(+1/0)": {"r²SCAN": -0.26, "HSE06": -0.59, "DD-PBE0": -1.1, "HISS": -0.98, "HSE06, relaxed": -0.64}}, "correlation_energy_U_there,_the_second_electron's_level_less_the_first's_eV": {"r²SCAN": -1.63, "HSE06": -1.9, "DD-PBE0": -2.01, "HISS": -2.21, "HSE06, relaxed": -1.92}, "notes": ["At charge +2, the film doesn't go back once the defect is undone, but in r²SCAN stays 0.29 eV over where it began.", "At charge +1, in r²SCAN, the highest filled level lies over the conduction edge or within 0.6 eV of it, so in a larger cell the band may take its electrons."], "note_on_the_runs": "A run of rough relaxations has up to four, with the time of all and the steps of the longest.", "run_times": ["rough r²SCAN relaxations of a search, in our DFT code, 29 runs (153 to 154 atoms): 121 to 1,694 s each on 4 vCPUs (AMD EPYC, Intel Xeon).", "relaxations with a learned potential, and not DFT, 2 runs (153 atoms): 5 to 6 s each on one shared H100.", "r²SCAN relaxation and single point, in our DFT code, 5 runs (153 to 154 atoms): 173 to 649 s each on 8 vCPUs (AMD EPYC, Intel Xeon).", "single points in HSE06, DD-PBE0, HISS, with the search for lower states, in our DFT code, 3 runs (153 to 154 atoms): 48 to 137 s each on one H100.", "HSE06 relaxation and single point, in our DFT code, 3 runs (153 to 154 atoms): 23 to 61 s each on one H100.", "single points in HSE06, DD-PBE0, HISS, with the search for lower states, in our DFT code (153 atoms): 557 s on 16 vCPUs (AMD EPYC).", "HSE06 relaxation and single point, in our DFT code (153 atoms): 585 s on 16 vCPUs (Intel Xeon).", "the molecule O₂ in each method, in our DFT code (2 atoms): 476 s on 8 vCPUs (Intel Xeon).", "r²SCAN force constants by finite differences, in our DFT code (154 atoms): 177 s on 8 vCPUs (AMD EPYC).", "single points in r²SCAN, HSE06, DD-PBE0, HISS, with the search for lower states, in our DFT code (154 atoms): 167 s on one H100.", "single points in HSE06, with the search for lower states, in our DFT code (154 atoms): 32 s on one H100."]}